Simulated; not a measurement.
{"formula": "LuMnSi", "space_group": "Pnma", "property": "Bader charges", "method": {"name": "r²SCAN, with Bader's analysis of the density", "program": "our DFT code", "known_error": "In our tests on over 100 crystals, our DFT code's and VASP's mean charges of an element differed by 0.01 e in the median, and by about 0.3 e at most, in perchlorates, where our DFT code's match a calculation with all the electrons."}, "notes": ["A Bader charge is not an oxidation state: in a salt it's usually smaller, and in an alloy it also counts how the atoms share the space.", "Our own script averages the atoms' charges, and gives any maximum of the density on a bond between two like atoms of a non-metal or metalloid to those atoms.", "Electrons between the atoms, as in an electride, count as an atom's unless the density has a maximum there.", "The remaining notes are on the crystal's structure and ground state.", "r²SCAN can give a metal moments that are too large, or that the real one lacks, and can choose the wrong order.", "r²SCAN's large moments on Mn made several metals' volumes over 5% too large in our tests."], "structure": {"cell": {"a": 6.79, "b": 4.017, "c": 7.851}, "sites": [["Lu", "4c", 0.0223, 0.25, 0.1825], ["Mn", "4c", 0.1443, 0.25, 0.5633], ["Si", "4c", 0.2742, 0.25, 0.8816]], "relaxed_in": "r²SCAN", "starting_structure": "a measured one from the Crystallography Open Database"}, "values": {"mean_charges_e": {"Lu": 1.52, "Mn": 0.12, "Si": -1.63}, "mean_basin_volumes_Å3": {"Lu": 15.0, "Mn": 15.3, "Si": 23.3}}, "ground_state": {"method": "r²SCAN", "program": "our DFT code", "energy_above_hull_meV_per_atom": 0, "magnetic_order": "antiferromagnetic"}, "run_times": {"this_property": ["Our DFT code, r²SCAN single point with Bader charges (12 atoms, 420 k-points, spin-polarised): 72 s on 16 vCPUs (AMD EPYC)."]}}